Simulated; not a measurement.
{"formula": "ZnSnSb0.5P1.5", "space_group": "I-42d", "property": "random alloy", "of": {"alloy": "ZnSn(Sb1-xPx)2", "x": 0.75}, "method": {"name": "r²SCAN+rVV10 on a special quasirandom cell of 96 atoms, at 0 K and without the entropy of mixing; the gap is HSE06's without spin–orbit coupling, self-consistent on one k-point, plus what a dense mesh adds in the end members, and with degenerate band edges averaged", "program": "The DFT code, and icet 4.0 for the arrangement", "known_error": "In our tests on 14 alloys of tetrahedral semiconductors, the gap (with spin–orbit coupling, where that was calculated) was on average 0.2 eV narrower than the measured one (mostly at low temperature); and outside the nitrides the bowing was on average 0.1 eV off, and usually too small."}, "notes": ["A point with no name holds a band edge of an end member, and in the alloy may lie on a valley's slope.", "The distances are means over each shared site's 4 nearest atoms.", "Coordinates of k are in the reciprocal axes of the conventional cell."], "caution": "Some of these results are doubtful; see the notes after them.", "structure": {"cell": {"a": 5.791, "c": 11.599}, "sites": [["Zn", "4a", 0, 0, 0], ["Sn", "4b", 0, 0, 0.5], [{"Sb": 0.25, "P": 0.75}, "8d", 0.2261, 0.25, 0.125]], "relaxed_in": "r²SCAN+rVV10", "starting_structure": "one between the relaxed ZnSnSb2 and ZnSnP2, both begun in the structure of ZnSnSb2, which is a calculated one from the Materials Project"}, "values": {"band_gap_eV": 1.11, "band_gap_with_spin_orbit_eV": 1.01, "gap_type": "direct", "valence_top_at": "Γ", "conduction_bottom_at": "Γ", "gaps_to_the_conduction_edge_at_other_points_eV": {"zone-boundary point k = (0.5, 0.5, 0)": 1.38, "zone-boundary point k = (0, 0, 1)": 1.6, "near k = (0, 0, 0.69)": 1.6}, "bowing_at_this_x_eV": 1.79, "bowing_with_spin_orbit_eV": 1.95, "end_members_gaps_in_this_structure_eV": {"ZnSnSb2": 0.58, "ZnSnP2": 1.73}, "mixing_energy_meV_per_atom": 32.5, "interaction_parameter_eV_per_shared_site": 0.347, "formation_energy_eV_per_atom": -0.188, "density_g_per_cm3": 4.98, "volume_Å3_per_atom": 24.31, "volume_above_vegards_law_percent": -0.2, "mean_nearest_neighbour_distances_Å": {"Zn–Sb": 2.6, "Zn–P": 2.39, "Sn–Sb": 2.76, "Sn–P": 2.54}}, "ground_state": {"method": "r²SCAN+rVV10", "program": "dft", "energy_above_hull_meV_per_atom": 33}, "notes_on_the_results": {"notes": ["The valence top is the mean of levels that lie up to 0.29 eV apart in this cell.", "The gap with spin–orbit coupling is HSE06's, less the 0.10 eV that the coupling takes from r²SCAN+rVV10's gap in this cell.", "The structure is the supercell's average, in ZnSnSb2's symmetry, and the atoms lie up to 0.40 Å from its sites. A learned potential took the relaxation's first steps, and DFT finished it.", "The formation energy is relative to hcp Zn, grey Sn, black P (measured enthalpies usually start from red P or else from white P, which lies higher) and rhombohedral Sb."]}, "run_times": {"this_property": ["r²SCAN+rVV10 single point, 6 runs (8 atoms): from 6 s (75 k-points, light settings) to 13 s (6×6×6 k-mesh) on 4 vCPUs (AMD EPYC), summing to 54 s.", "r²SCAN+rVV10 relaxation (8 atoms, 75 k-points, 5 steps): 12 s on 4 vCPUs (AMD EPYC).", "r²SCAN+rVV10 single point with band energies, 4 runs (8 atoms, 5×5×5 k-mesh): from 10 s (bands at 10 k-points) to 19 s (bands at 61 k-points) on 4 vCPUs (AMD EPYC), summing to 50 s.", "r²SCAN+rVV10+SOC single point with band energies (8 atoms, 75 k-points, bands at 8 k-points): 11 s on 16 vCPUs (AMD EPYC).", "r²SCAN+rVV10+SOC single point with density of states (8 atoms, 75 k-points, 600-point k-mesh for the density of states): 2.5 min on 4 vCPUs (Intel Xeon 6975P-C).", "The learned potential PET-MAD, first guess at the structure, which DFT may not use (8 atoms): 8 s on 4 vCPUs (AMD EPYC).", "r²SCAN+rVV10 single point, 4 runs (8 atoms): from 10 s (75 k-points, spin-polarised) to 18 s (96 k-points) on 4 vCPUs (AMD EPYC), summing to 51 s.", "r²SCAN+rVV10 relaxation (8 atoms, 75 k-points, 5 steps): 12 s on 4 vCPUs (AMD EPYC).", "r²SCAN+rVV10 relaxation (96 atoms, 2×2×2 k-mesh, 5 steps): 91 s on 16 vCPUs (AMD EPYC).", "r²SCAN+rVV10 single point with band energies, 4 runs (8 atoms): from 5 s (75 k-points, bands at 16 k-points) to 11 s (12 k-points, bands at 4 k-points) on 4 vCPUs (AMD EPYC), summing to 36 s.", "r²SCAN+rVV10 single point with band energies (96 atoms, 1 k-point, bands at 5 k-points): 37 s on 16 vCPUs (AMD EPYC).", "The learned potential PET-MAD, relaxations of the shaken end members, with the choice of their supercell (96 atoms): 1.7 min on 4 vCPUs (AMD EPYC).", "HSE06 single point with band energies, 4 runs (8 atoms, bands at 4 k-points): from 14 s to 25 s (both of those: 12 k-points) on 16 vCPUs (AMD EPYC), summing to 80 s.", "icet and the learned potential PET-MAD, search for a special quasirandom structure, and its relaxation to start DFT from (96 atoms): 70 s on 4 vCPUs (AMD EPYC).", "r²SCAN+rVV10+SOC single point with band energies, 2 runs (8 atoms, 12 k-points, bands at 4 k-points): 18 to 32 s each on 4 vCPUs (AMD EPYC).", "r²SCAN+rVV10+SOC single point with band energies (96 atoms, 1 k-point, bands at 1 k-point): 85 s on 16 vCPUs (AMD EPYC).", "HSE06 single point with unfolded bands (96 atoms, 1 k-point, bands at 4 k-points): 27 min on 32 vCPUs (AMD EPYC).", "Together these used 16 vCPU-hours.", "Of these, the runs added for a random alloy's supercell (methods run: r²SCAN+rVV10, a learned potential, HSE06, r²SCAN+rVV10+SOC) used 16 vCPU-hours.", "A calculation may also rest on runs that weren't added for it.", "Its runs, timed or not, include those on its pure end members."]}}